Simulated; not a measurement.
{"formula": "InAl3N4", "space_group": "Cm", "property": "spin–orbit splittings at the band edges", "method": {"name": "r²SCAN with spin–orbit coupling", "program": "dft", "known_error": "In our tests on 11 semiconductors with no atom heavier than tellurium, r²SCAN's split-off energies were typically 5% under the measured ones (in Carrier and Wei, arXiv:cond-mat/0403409), while its gaps are usually too narrow, and its spin splittings have had only one test against measurement (Sakano et al., arXiv:1205.3005)."}, "notes": ["The bands, and so the gap, were made self-consistent with spin–orbit coupling, with no atom moved.", "The remaining notes are on the crystal's structure and ground state.", "The gap in r²SCAN is typically 20 to 30% too narrow, by our tests."], "structure": {"cell": {"a": 11.774, "b": 3.202, "c": 5.575, "beta": 117.84}, "sites": [["In", "2a", 0, 0, 0], ["Al", "2a", 0.2443, 0, 0.5813], ["Al", "2a", 0.4968, 0, 0.5036], ["Al", "2a", 0.7546, 0, 0.0932], ["N", "2a", 0.2037, 0, 0.2049], ["N", "2a", 0.4232, 0, 0.734], ["N", "2a", 0.6861, 0, 0.6944], ["N", "2a", 0.9375, 0, 0.2983]], "relaxed_in": "r²SCAN", "starting_structure": "an ordered model of a disordered alloy, made by putting other elements into a structure from the Materials Project or the Crystallography Open Database and relaxing it with the learned potential PET-OMat"}, "values": {"r²SCAN_gap_without_the_coupling_eV": 2.75, "r²SCAN_gap_with_the_coupling_eV": 2.75, "valence_top_at": "Γ", "conduction_bottom_at": "Γ", "valence_spin_splitting_meV": 0, "valence_spin_splitting_coefficient_α_eV_Å": "under 0.05", "conduction_spin_splitting_meV": 0, "conduction_spin_splitting_coefficient_α_eV_Å": "under 0.05"}, "ground_state": {"method": "r²SCAN", "program": "dft", "energy_above_hull_meV_per_atom": 85, "magnetic_order": "none"}, "notes_on_the_results": {"notes": ["Without the coupling, neither edge is a threefold level that lies clear of the other bands, so no split-off energy is given.", "Spins at the valence edge: the band's two branches lie within 1 meV of each other. Near Γ they have no splitting that is linear in k, or one with a coefficient under 0.05 eV Å.", "Spins at the conduction edge: the band's two branches lie within 1 meV of each other. Near Γ they have no splitting that is linear in k, or one with a coefficient under 0.05 eV Å."]}, "run_times": {"this_property": ["r²SCAN+SOC single point with band energies (8 atoms, 96 k-points, with a search for the band edges over many further k-points): 8 s on 16 vCPUs (AMD EPYC)."]}}